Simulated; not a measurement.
{"material": "amorphous Si₅₂Li₂₃B₁₆La₉ oxide", "nominal_atomic_percent": {"B": 6.32, "La": 3.56, "Li": 9.09, "O": 60.47, "Si": 20.55}, "how_its_cells_were_made": "The learned potential PET-MAD-S 1.6 cooled 6 melts of about 99 atoms (starting temperature 3900 to 4300 K) at 110 to 120 K/ps, with its pressure corrected to DFT's, to 45% of their starting temperature, and then to 300 K in a few ps. VASP, in r²SCAN+rVV10 without spin, then relaxed each glass's atoms and volume at 0 K. Springs kept the hot anions from pairing. So fast a quench leaves more disorder than a real glass has, and the composition may really crystallise or unmix.", "cell": "Number 6 of 6. One cell's values scatter about the glass's.", "atoms_in_the_cell": {"B": 6, "La": 3, "Li": 9, "O": 58, "Si": 20}, "structure": {"method": "A learned potential's quench, last relaxed in r²SCAN+rVV10 by our DFT code.", "cubic_cell_side_angstrom": 10.76, "positions_angstrom": {"B": [[8.56, 10.16, 9.39], [8.75, 3.02, 9.93], [5.96, 3.02, 3.94], [2.74, 2.53, 10.03], [10.39, 0.75, 2.06], [7.0, 6.67, 2.32]], "La": [[5.7, 1.83, 8.79], [0.9, 8.06, 5.41], [2.93, 0.07, 0.37]], "Li": [[9.21, 7.1, 7.93], [1.44, 1.05, 6.11], [2.78, 5.18, 0.94], [4.06, 1.37, 6.2], [0.06, 1.14, 9.94], [4.26, 7.46, 10.38], [8.59, 7.93, 4.11], [8.41, 9.66, 6.43], [8.85, 1.4, 3.97]], "O": [[9.85, 10.39, 8.97], [4.62, 2.88, 3.93], [0.53, 8.25, 0.77], [6.82, 1.98, 4.14], [0.72, 8.34, 8.87], [8.22, 10.4, 10.68], [9.07, 0.29, 2.29], [0.46, 4.78, 8.51], [10.68, 1.67, 3.11], [3.92, 6.59, 1.19], [3.77, 2.74, 7.46], [3.22, 5.23, 8.2], [5.68, 10.39, 4.42], [7.18, 6.34, 1.03], [9.77, 2.56, 9.02], [3.74, 4.88, 5.72], [5.94, 7.3, 2.82], [3.48, 6.72, 3.75], [5.77, 4.34, 7.43], [8.72, 3.95, 2.36], [2.41, 2.51, 2.55], [10.53, 7.95, 3.35], [5.67, 8.52, 7.47], [4.28, 0.72, 2.49], [0.43, 3.81, 1.55], [7.38, 6.53, 7.11], [1.02, 10.27, 6.99], [6.59, 10.14, 1.95], [8.71, 8.51, 1.7], [5.08, 10.38, 9.4], [0.09, 5.92, 5.79], [5.89, 1.1, 6.54], [5.38, 6.83, 5.51], [3.99, 2.15, 10.42], [1.76, 6.3, 10.16], [8.93, 4.36, 4.88], [0.45, 0.47, 1.07], [6.13, 8.06, 10.04], [9.18, 4.16, 10.6], [1.84, 1.57, 9.71], [10.57, 3.31, 6.52], [7.57, 2.45, 9.98], [10.02, 6.13, 1.44], [9.85, 8.58, 6.95], [7.47, 8.47, 5.41], [2.82, 1.12, 4.81], [2.83, 8.7, 10.36], [8.68, 7.35, 9.69], [6.48, 4.27, 3.75], [6.69, 5.54, 9.46], [4.19, 9.01, 2.5], [8.55, 4.45, 7.84], [7.96, 6.29, 3.28], [8.24, 0.35, 5.37], [7.56, 9.88, 8.5], [0.74, 3.89, 4.16], [2.84, 7.37, 6.18], [2.37, 3.88, 10.2]], "Si": [[7.3, 6.86, 10.25], [1.92, 5.03, 9.16], [4.09, 4.27, 7.18], [3.5, 1.77, 3.54], [7.09, 5.18, 7.94], [4.34, 7.34, 2.5], [6.48, 7.67, 6.31], [0.01, 9.47, 7.93], [8.03, 4.7, 3.61], [10.51, 4.46, 5.33], [5.26, 10.19, 2.89], [10.05, 3.78, 7.99], [10.17, 7.7, 1.82], [1.44, 7.91, 10.23], [9.76, 4.56, 1.27], [8.14, 10.0, 1.46], [3.83, 6.47, 5.33], [0.88, 2.97, 2.86], [6.7, 0.69, 5.23], [6.05, 9.23, 8.87]]}}, "density": {"method": "The volume that VASP's r²SCAN+rVV10 gave after the learned potential's quench.", "known_error": "It was 4% from the measured density (root mean square) in 45 oxide glasses and dense films.", "g_per_cm3": 2.71}, "thermal_conductivity": {"method": "Calculated by the harmonic theory of Allen and Feldman, in r²SCAN+rVV10 without spin, by our plane-wave PAW DFT code. That relaxed the cell's atoms again at its volume, to 0.003 eV/Å, and found its force constants by perturbation theory, at 500 eV and Γ. They were interpolated to 4×4×4 wavevectors, with the long-ranged forces of the Born charges. A mode's diffusivity sums its couplings to the others by the heat flux, and we gave that sum's delta function a Gaussian's standard deviation of 1.5 meV, which is four spacings of the lower half of the modes. The modes have Bose–Einstein statistics, and the structure is frozen at every temperature. Anharmonicity, the long free paths of sound waves, any electrons' heat and a film's interfaces are left out.", "known_error": "It usually reads low, and it failed its check on films. For about 55 bulk oxide glasses at room temperature, it gave a median 0.8 of the measured value, and 0.65 to 1.1 for eight in ten. About a quarter of those were measured as diffusivities, which we multiplied by our own heat capacities. For 19 oxide and nitride films the median was 0.8 too, but that range was 0.5 to 1.6, and it predicted the changes between one laboratory's films no better than assuming none. In–Zn and In–Ga–Zn oxides read 0.45 to 0.75, and no oxide of Hf or Zr could be checked. Other temperatures are nearly unchecked, and the cold values can be much lower still, as Si₃N₄'s was at 100 K.", "at_300_k_w_per_m_k": 0.766, "along_x_y_and_z_at_300_k_w_per_m_k": [0.822, 0.694, 0.783], "by_temperature_w_per_m_k": {"100 K": 0.387, "150 K": 0.532, "200 K": 0.635, "250 K": 0.71, "300 K": 0.766, "400 K": 0.842, "500 K": 0.89, "600 K": 0.921}}, "dielectric_response": {"method": "Perturbation theory in r²SCAN+rVV10 by our DFT code, on a shifted 2×2×2 mesh, with the ions' part from the harmonic modes at Γ. One soft mode can dominate that part in a cell.", "known_error": "These weren't themselves checked against measurements. In 356 oxide cells both constants were a median 2% above those of a method in VASP, whose static constant erred by about 25% against measured oxides. That one was 1.6 to 1.8 times too high for five of nine films with much La or Zr, and only 0.4 to 0.6 of the four highest measured constants, those of Nb₂O₅, SrTa₂O₆, LaLuO₃ and a bismuth borate.", "electronic_dielectric_constant": 2.46, "static_dielectric_constant": 6.76, "mean_born_charges_e": {"B": 2.22, "La": 3.77, "Li": 1.06, "O": -1.7, "Si": 3.23}}, "run_times": ["r²SCAN+rVV10 relaxation, perturbation theory with a field and Allen–Feldman sums in our DFT code (96 atoms): 392 s on 16 vCPUs (AMD EPYC)."]}